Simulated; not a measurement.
{"material": "Ru(0001) on Li₃PO₄(110) (lithiophosphate structure)", "family": "metal films on oxides and halides", "design": {"metal": "Ru(0001)", "substrate": "Li3PO4(110)"}, "interface": "Ru(0001) on Li₃PO₄(110) (lithiophosphate structure)", "metal_structure": "hcp", "model": "A clean film on a clean face, at 0 K. It is strained to a common cell with at least six of its atoms to a layer, and never to a smaller one or a multiple of that, even where the two lattices match, so it usually meets the face at many different sites. The work of adhesion is the work to part them, or twice the metal's surface energy if that is less. The contact angle follows from it by the Young–Dupré equation.", "method": "r²SCAN+rVV10 with PAW at 450 eV, in the DFT code. The learned potential PET-MAD searched for the face's reconstruction and the film's placing, and DFT relaxed the lowest that it found, with the ceramic's lower half held and the film's outer layers rigid. There is no dipole correction. Each material's crystal and surface energy, and an insulator's band edges, were calculated once beforehand, and aren't among this design's timed runs.", "check_against_measurements": {"summary": "The work of adhesion was compared with published wetting, mostly read at second hand (Harding 1970, Ogino 1973, Li 1992, Gladkikh 2015, and others). Nearly all is of liquid drops, whose works were divided by 0.78, the median ratio of the liquids' measured tensions to the calculated surface energies. On 46 pairs, changes were 0.73 J/m² off, against 0.84 for predicting none, but changes of substrate alone were no better than predicting none, and Fe, Co and Ni on silica came out about 1 J/m² too low. So the least change is supported only for a change of metal. A single contact angle, fitted to all pairs, does better, at 0.60. Pairs that reacted in the laboratory were left out, though some are allowed here, such as Ti on MgO. The angle was not scored, and the height and the barrier are unchecked. Three pairs that were found later, on Y₂O₃ and BaTiO₃, were missed by 0.4 to 0.6 J/m², and leave those figures nearly as they are. Only 16 of the listed crystals were compared, so the rest are unchecked, as are films of Sb, Bi and compounds.", "properties": {"work of adhesion": {"bar": "missed, with an error in a change of 0.73 J/m² where at most 0.45 was allowed, and 73% of signs right where 80% were needed", "least_change_taken_as_resolved": "0.8 J/m²"}}, "failed": {"a work of adhesion's change between two substrates": "an error in a change of 0.68 J/m², against a bar of 0.45 and 0.60 for predicting no change"}}, "work_of_adhesion_J_per_m2": 0.76, "work_to_part_J_per_m2": 0.76, "work_to_part_before_sides_relax_J_per_m2": 0.88, "work_to_part_by_PET_MAD_J_per_m2": 0.4, "given_back_as_sides_relax_J_per_m2": {"film": 0.05, "ceramic": 0.07}, "contact_angle_degrees": 140, "metal_surface_energy_J_per_m2": 3.24, "ceramic_surface_energy_mean_of_both_faces_J_per_m2": 0.68, "first_layer_above_highest_ceramic_atom_angstrom": 2.26, "first_layer_to_nearest_ceramic_atom": {"Ru–Li": {"least_angstrom": 2.71, "mean_angstrom": 2.91, "film_atoms": 6, "film_atoms_near_the_least": 4, "near_means_within_angstrom": 0.35}, "Ru–O": {"least_angstrom": 2.22, "mean_angstrom": 3.04, "film_atoms": 6, "film_atoms_near_the_least": 2, "near_means_within_angstrom": 0.35}, "Ru–P": {"least_angstrom": 3.53, "mean_angstrom": 3.95, "film_atoms": 6, "film_atoms_near_the_least": 3, "near_means_within_angstrom": 0.35}}, "in_the_top_angstrom_of_a_cell_of_the_bare_face": "3 Li and 3 O", "area_angstrom2": 38.4, "film_principal_strains": [0.0311, -0.0135], "angle_as_laid_between_film_shortest_in_plane_bond_and_face_shortest_repeat_degrees": 28.9, "k_mesh": [5, 3, 1], "electron_barrier_with_HSE06_edges_eV": 4.4, "ceramic_HSE06_gap_on_its_mesh_eV": 8.09, "barrier_range_over_the_middle_atoms_eV": 0.26, "barrier_definition": "The bulk's HSE06 conduction edge, lined up on the electrostatic potential at the slab's middle atoms, less the slab's r²SCAN+rVV10 Fermi level. The range is the span of those atoms' line-ups. That span is between single sites of a thin, relaxed slab, and isn't the mean's error. In 173 test designs the innermost atoms alone moved the mean by at most about 0.25 eV.", "bulk_HSE06_and_r2SCAN_edges_seconds_on_16_CPUs": 37, "crystals": ["Li₃PO₄ is indexed in Pmn21, with a = 6.056 Å, b = 5.193 Å, c = 4.814 Å, as DFT relaxed it. It started from the Crystallography Open Database's entry 9012500, which PET-MAD relaxed first."], "structure_relaxed_by_PET_MAD": {"cell_angstrom": [[0.0, 4.814, 0.0], [-7.978, 0.0, 0.0], [0.0, 0.0, 30.32]], "elements": ["Li", "O", "Li", "O", "Li", "O", "P", "O", "O", "P", "O", "Li", "O", "Li", "O", "Li", "Li", "O", "Li", "O", "Li", "O", "P", "O", "O", "P", "O", "Li", "O", "Li", "O", "Li", "Li", "O", "Li", "O", "Li", "O", "P", "O", "O", "P", "O", "Li", "O", "Li", "O", "Li", "Ru", "Ru", "Ru", "Ru", "Ru", "Ru", "Ru", "Ru", "Ru", "Ru", "Ru", "Ru", "Ru", "Ru", "Ru", "Ru", "Ru", "Ru", "Ru", "Ru", "Ru", "Ru", "Ru", "Ru"], "positions_angstrom": [[-0.429, 2.362, 5.5], [-0.697, 0.496, 5.542], [-6.888, 4.764, 5.764], [-6.638, 2.904, 5.896], [-3.347, 2.373, 6.387], [-3.081, 0.528, 6.429], [-1.663, 4.804, 6.629], [-1.699, 3.248, 6.589], [-6.134, 0.833, 7.226], [-6.155, 2.376, 7.259], [-4.726, 2.889, 7.559], [-4.468, 0.008, 7.633], [-1.143, 0.432, 8.03], [-1.027, 2.416, 8.252], [-7.118, 2.849, 8.376], [-7.283, 0.006, 8.583], [-3.927, 2.405, 9.32], [-4.097, 0.448, 9.508], [-2.206, 4.809, 9.596], [-2.061, 2.87, 9.834], [-6.733, 2.399, 10.225], [-6.485, 0.468, 10.342], [-5.052, 4.768, 10.616], [-5.071, 3.226, 10.638], [-1.561, 0.819, 11.202], [-1.578, 2.36, 11.212], [-0.144, 2.873, 11.494], [-7.877, 4.802, 11.589], [-4.564, 0.463, 11.998], [-4.4, 2.393, 12.199], [-2.528, 2.853, 12.332], [-2.702, 4.814, 12.532], [-7.329, 2.403, 13.225], [-7.495, 0.433, 13.46], [-5.587, -0.011, 13.526], [-5.454, 2.842, 13.78], [-2.164, 2.409, 14.209], [-1.898, 0.475, 14.35], [-0.467, 4.763, 14.58], [-0.495, 3.223, 14.596], [-4.89, 0.818, 15.163], [-4.943, 2.36, 15.156], [-3.56, 2.924, 15.468], [-3.229, 4.79, 15.685], [-7.884, 0.469, 15.93], [-7.799, 2.339, 16.093], [-5.986, 2.861, 16.203], [-6.129, 4.736, 16.221], [-4.83, 5.329, 18.512], [-3.505, 7.753, 18.467], [-7.597, 5.323, 18.425], [-6.176, 7.72, 18.4], [-10.212, 5.342, 18.528], [-8.896, 7.734, 18.535], [-6.225, 6.166, 20.502], [-4.883, 8.546, 20.515], [-8.851, 6.149, 20.556], [-7.513, 8.574, 20.511], [-3.548, 6.174, 20.564], [-10.205, 8.564, 20.567], [-4.876, 5.343, 22.692], [-3.546, 7.75, 22.692], [-7.535, 5.343, 22.692], [-6.205, 7.75, 22.692], [-10.194, 5.343, 22.692], [-8.865, 7.75, 22.692], [-6.205, 6.145, 24.82], [-4.876, 8.552, 24.82], [-8.865, 6.145, 24.82], [-7.535, 8.552, 24.82], [-3.546, 6.145, 24.82], [-10.194, 8.552, 24.82]]}, "structure_relaxed_by_DFT": {"cell_angstrom": [[0.0, 4.814, 0.0], [-7.978, 0.0, 0.0], [0.0, 0.0, 30.32]], "elements": ["Li", "O", "Li", "O", "Li", "O", "P", "O", "O", "P", "O", "Li", "O", "Li", "O", "Li", "Li", "O", "Li", "O", "Li", "O", "P", "O", "O", "P", "O", "Li", "O", "Li", "O", "Li", "Li", "O", "Li", "O", "Li", "O", "P", "O", "O", "P", "O", "Li", "O", "Li", "O", "Li", "Ru", "Ru", "Ru", "Ru", "Ru", "Ru", "Ru", "Ru", "Ru", "Ru", "Ru", "Ru", "Ru", "Ru", "Ru", "Ru", "Ru", "Ru", "Ru", "Ru", "Ru", "Ru", "Ru", "Ru"], "positions_angstrom": [[-0.429, 2.362, 5.5], [-0.697, 0.496, 5.542], [-6.888, 4.764, 5.764], [-6.638, 2.904, 5.896], [-3.347, 2.373, 6.387], [-3.081, 0.528, 6.429], [-1.663, 4.804, 6.629], [-1.699, 3.248, 6.589], [-6.134, 0.833, 7.226], [-6.155, 2.376, 7.259], [-4.726, 2.889, 7.559], [-4.468, 0.008, 7.633], [-1.143, 0.432, 8.03], [-1.027, 2.416, 8.252], [-7.118, 2.849, 8.376], [-7.283, 0.006, 8.583], [-3.927, 2.405, 9.32], [-4.097, 0.448, 9.508], [-2.206, 4.809, 9.596], [-2.061, 2.87, 9.834], [-6.733, 2.399, 10.225], [-6.485, 0.468, 10.342], [-5.052, 4.768, 10.616], [-5.071, 3.226, 10.638], [-1.565, 0.816, 11.199], [-1.58, 2.36, 11.215], [-0.146, 2.872, 11.489], [-7.88, 4.801, 11.599], [-4.564, 0.465, 11.995], [-4.408, 2.396, 12.211], [-2.529, 2.853, 12.332], [-2.703, 4.814, 12.55], [-7.335, 2.394, 13.236], [-7.499, 0.431, 13.449], [-5.595, -0.011, 13.534], [-5.475, 2.842, 13.769], [-2.167, 2.407, 14.232], [-1.895, 0.477, 14.343], [-0.464, 4.762, 14.579], [-0.492, 3.222, 14.591], [-4.893, 0.818, 15.15], [-4.954, 2.362, 15.146], [-3.574, 2.937, 15.438], [-3.232, 4.793, 15.672], [-7.877, 0.472, 15.92], [-7.806, 2.336, 16.087], [-5.992, 2.855, 16.198], [-6.13, 4.729, 16.208], [-4.822, 5.338, 18.501], [-3.5, 7.754, 18.456], [-7.584, 5.322, 18.435], [-6.169, 7.715, 18.414], [-10.201, 5.348, 18.508], [-8.894, 7.741, 18.515], [-6.206, 6.165, 20.506], [-4.872, 8.583, 20.505], [-8.855, 6.182, 20.537], [-7.522, 8.569, 20.507], [-3.548, 6.164, 20.532], [-10.186, 8.568, 20.529], [-4.871, 5.347, 22.631], [-3.541, 7.754, 22.631], [-7.53, 5.347, 22.631], [-6.2, 7.754, 22.631], [-10.189, 5.347, 22.631], [-8.86, 7.754, 22.631], [-6.2, 6.149, 24.758], [-4.871, 8.556, 24.758], [-8.86, 6.149, 24.758], [-7.53, 8.556, 24.758], [-3.541, 6.149, 24.758], [-10.189, 8.556, 24.758]]}, "run_times": ["search of a film's placings with PET-MAD (72 atoms): 93 s on 16 vCPUs (AMD EPYC).", "r²SCAN+rVV10 relaxation of a slab, 5 runs (24 to 72 atoms): 44 to 152 s each on 16 vCPUs (AMD EPYC, Intel Xeon).", "r²SCAN+rVV10 levels of a slab (72 atoms): 44 s on 16 vCPUs (Intel Xeon)."]}